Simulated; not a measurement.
{"formula": "Au2O(SeO3)2", "space_group": "Pba2", "property": "point defect", "of": {"defect": "C on O's site", "site": ["O", "2a", 0, 0, 0.6879]}, "method": {"name": "HSE06 supercell at one k-point, with the atoms held where r²SCAN+rVV10 left them after a search in PBEsol, and corrected for its size", "program": "VASP 6.6.1, with our DFT code for the band gap and the permittivities, and pydefect 0.10.1 for the correction", "known_error": "Only two deep acceptors' levels were checked, which were 0.06 and 0.13 eV deeper than measured."}, "notes": ["Only the nearest neighbours are listed, so longer bonds may be left out.", "The remaining notes are on the crystal's structure and ground state.", "In our tests on compounds of Rh, Ir, Pd, Pt or Au with oxygen or a halogen, the gap in r²SCAN+rVV10 was typically 30 to 50% narrower than HSE06's, which may itself be too wide."], "caution": "Some of these results are doubtful; see the notes after them.", "values": {"host_band_gap_eV": 3.0, "stable_charges": [0], "further_charges_may_be_stable": true, "transition_levels": []}, "structure": {"cell": {"a": 6.911, "b": 11.419, "c": 3.977}, "sites": [["Au", "4c", 0.1927, 0.0645, 0], ["Se", "4c", 0.1059, 0.3271, 0.2644], ["O", "2a", 0, 0, 0.6879], ["O", "4c", 0.0324, 0.2107, 0.0148], ["O", "4c", 0.1223, 0.6247, 0.3614], ["O", "4c", 0.1587, 0.4173, 0.9298]], "relaxed_in": "r²SCAN+rVV10", "starting_structure": "a calculated one from the Materials Project"}, "ground_state": {"method": "r²SCAN+rVV10", "program": "our DFT code", "energy_above_hull_meV_per_atom": 5, "magnetic_order": "none"}, "notes_on_the_results": {"notes": ["Charges from 0 to −2 were calculated, in a supercell of 88 atoms whose images lie 10.5 Å apart. There, at one mean-value k-point, away from Γ, VASP relaxed eleven defect structures with PBEsol, and then, with r²SCAN+rVV10, the best at each charge that the defect held. A relaxation stops, often at its first step in the second functional, once it is predicted to gain under 4 meV more in the first or 8 meV in the second, and that gain is counted. One that runs out of steps may have up to 50 meV left. The size correction (after Kumagai and Oba) uses a static permittivity of 4.3 to 9.6 by axis. Of three sites it is on the one that is lowest at a charge of −2, by 0.74 and 1.02 eV in PBEsol. Its other charges were started only there, and on another site its levels may differ. Of the four sites that O has, only three were calculated.", "VASP then ran HSE06 on two of the defect's structures and on the perfect cell, with the atoms held. Those are the states that were stable in r²SCAN or might become so, and the hybrid hasn't tested any other charge. The valence-band top is the perfect cell's highest level, moved by r²SCAN's step from its k-point to the true top, and the gap of 3.0 eV is HSE06's by our DFT code. These values leave out spin–orbit coupling, which widens the ground state's gap by 0.03 eV.", "A carrier is widely spread in the hybrid. In so small a cell its exchange with itself and the size correction then make its level too deep, so that isn't settled.", "A charge of −1 isn't counted, since its last carriers are probably the band's own, which only so small a cell holds near the defect.", "As the Fermi level rises through the gap, the defect's charge seems to go from 0 to −1. (0/−1) isn't settled, and came out 2.94 eV above the valence-band top and 0.06 eV below the conduction-band bottom. No positive state was found to be stable in the gap.", "Counting from the valence-band top, the study from r²SCAN+rVV10's energies, in the same gap, has no level in the gap.", "At a charge of −1, with one unpaired electron and 61% of the atoms' spin on three Au and one Se, it has 1 O at 1.18 Å and 2 Au at 1.97 to 2.00 Å, where O had 2 Au at 1.96 Å, and lies 0.7 Å off the site, and one O atom has moved 2.6 Å towards the defect's site. At a charge of 0, it has 1 O at 1.18 Å and 2 Au at 1.98 Å, where O had 2 Au at 1.96 Å, and lies 0.7 Å off the site, and one O atom has moved 2.5 Å towards the defect's site.", "At a charge of −1, HSE06 leaves a force of 0.7 eV/Å, net of any in the perfect cell, on an atom, so that state might gain up to some tenths of an eV by relaxing. At a charge of −1 a carrier has a wide orbital, which in so small a cell gains up to 0.10 eV too much by exchange with itself, so it may be bound that much less.", "No run was made at a positive charge, since the search stops where PBEsol shows no level of the defect's own for more holes, so such a state isn't ruled out.", "HSE06 often makes so wide a gap too narrow, by a few tenths of an eV or, in the widest, by over 2 eV, so levels may lie further from one edge or both than is given, and one just inside the true gap may be missed."]}, "run_times": {"this_property": ["Our DFT code, r²SCAN single point, 2 runs (22 atoms): 20 s (30 k-points) and 49 s (120 k-points) on 4 vCPUs (AMD EPYC).", "Our DFT code, r²SCAN single point with band energies (22 atoms, 30 k-points, bands at 72 k-points): 19 s on 16 vCPUs (AMD EPYC).", "Our DFT code, r²SCAN single point with band energies, 3 runs (22 atoms): from 22 s (30 k-points, bands at 8 k-points) to 32 s (30 k-points, bands at 26 k-points) on 4 vCPUs (AMD EPYC), summing to 81 s.", "Our DFT code, HSE06 single point with band energies (22 atoms, 30 k-points, bands at 2 k-points): 1.9 min on 16 vCPUs (AMD EPYC).", "Our DFT code, r²SCAN DFPT Γ-point phonons, permittivity and Born charges with their ground state (22 atoms, 48 k-points, further k-points of its own for the field's response): 12 min on 4 vCPUs (Intel Xeon Platinum 8124M).", "pydefect, finite-size charge corrections, 11 runs: 2 to 3 s each on 4 vCPUs, summing to 26 s.", "Its runs, timed or not, include those on the perfect crystal, and the semilocal search for the defect's structures."]}}